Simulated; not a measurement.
{"formula": "Ba2YGaS5", "space_group": "Cmc2_1", "property": "band gap under pressure", "method": {"name": "r²SCAN+rVV10, from cells of slightly less and more volume with the shape and atoms relaxed, at 0 K", "program": "dft", "known_error": "In our tests of r²SCAN on nine mostly stiff crystals without moments, the gap's dE/d ln V was on average 1.0 eV from the measured one and its dE/dP 7 meV per GPa, though a soft crystal's error per GPa can be many times that."}, "notes": ["The remaining notes are on the crystal's structure and ground state.", "The gap in r²SCAN+rVV10 is typically 20 to 30% too narrow, by our tests."], "caution": "The crystal's structure or ground state is in some doubt; see the notes after the results.", "structure": {"cell": {"a": 4.029, "b": 18.018, "c": 12.892}, "sites": [["Ba", "4a", 0, 0.1187, 0], ["Ba", "4a", 0, 0.1297, 0.3578], ["Y", "4a", 0, 0.2034, 0.6577], ["Ga", "4a", 0, 0.4435, 0.2584], ["S", "4a", 0, 0.0424, 0.6608], ["S", "4a", 0, 0.2967, 0.0191], ["S", "4a", 0, 0.3185, 0.3067], ["S", "4a", 0, 0.3482, 0.6766], ["S", "4a", 0, 0.4978, 0.9095]], "relaxed_in": "r²SCAN+rVV10", "starting_structure": "a calculated one from the Alexandria database"}, "values": {"gap_slope_with_pressure_meV_per_GPa": -24.4, "gap_slope_with_log_volume_eV": 1.13, "least_direct_gap_slope_with_log_volume_eV": 1.13, "hydrostatic_bulk_modulus_GPa": 46.3}, "ground_state": {"method": "r²SCAN+rVV10", "program": "dft", "energy_above_hull_meV_per_atom": 21, "band_gap_eV": 2.01, "magnetic_order": "none"}, "notes_on_the_results": {"notes": ["With 2% less and more volume (steps of 0.02 in ln V), and the shape and atoms relaxed, the pressure changes by +0.97 and −0.88 GPa, which is a bulk modulus of 46.3 GPa. Each 1% of volume changes a by 0.21%, b by 0.43% and c by 0.36%.", "The r²SCAN+rVV10 gap changes by −22 meV when squeezed and by +23 meV when stretched, so dE/d ln V is 1.13 eV and dE/dP is −24.4 meV per GPa.", "The gap stays direct, so the least direct gap has nearly the same slope.", "The remaining notes are on the crystal's structure and ground state.", "The crystal lies 21 meV per atom above another structure of this formula, one built by analogy with a form of Ba₂YGaSe₅, in space group P-1."]}, "run_times": {"this_property": ["r²SCAN+rVV10 relaxation in a fixed cell, 8 runs (18 atoms, 80 k-points): from 21 s (3 steps) to 35 s (7 steps) on 16 vCPUs (AMD EPYC), summing to 3.6 min.", "r²SCAN+rVV10 single point with band energies, 3 runs (18 atoms, bands at 54 k-points): from 15 s (20 k-points) to 23 s (24 k-points) on 16 vCPUs (AMD EPYC), summing to 55 s.", "Together these used 73 vCPU-minutes."]}}